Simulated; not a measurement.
{"formula": "Bi4Se3S3", "space_group": "Pmc2_1", "property": "point defect", "of": {"defect": "Pb on Bi's site", "site": ["Bi", "2a", 0, 0.0877, 0]}, "method": {"name": "DD-RSH-CAM supercell at one k-point, with the atoms held where r²SCAN+rVV10 left them after a search in PBEsol, and corrected for its size", "program": "VASP 6.6.1, with our DFT code for the band gap and the permittivities, and pydefect 0.10.1 for the correction", "known_error": "Four deep acceptors' levels were 0.4 to 1.2 eV deeper than measured."}, "notes": ["Spin–orbit coupling is left out, and could move a level in the 6p shell of Pb by half an eV or more, though hardly one in its 6s shell.", "Only the nearest neighbours are listed, so longer bonds may be left out.", "The remaining notes are on the crystal's structure and ground state.", "Without spin–orbit coupling, the gap in r²SCAN+rVV10 of a compound of Pb, Bi or Po can be far wider than the real one, as it is in PbTe and Bi₂Te₃.", "With spin–orbit coupling a gap in r²SCAN+rVV10 is usually too narrow, so it needn't be nearer the real one than the gap without."], "caution": "Some of these results are doubtful; see the notes after them.", "structure": {"cell": {"a": 4.062, "b": 11.312, "c": 11.572}, "sites": [["Bi", "2a", 0, 0.0877, 0], ["Bi", "2a", 0, 0.2911, 0.3265], ["Bi", "2b", 0.5, 0.2114, 0.6505], ["Bi", "2b", 0.5, 0.4215, 0.9702], ["Se", "2a", 0, 0.0469, 0.7099], ["Se", "2a", 0, 0.3846, 0.5433], ["Se", "2b", 0.5, 0.1177, 0.4337], ["S", "2a", 0, 0.3075, 0.8651], ["S", "2b", 0.5, 0.1991, 0.1063], ["S", "2b", 0.5, 0.4456, 0.2738]], "relaxed_in": "r²SCAN+rVV10", "starting_structure": "a calculated one from the Materials Project"}, "values": {"host_band_gap_eV": 1.61, "stable_charges": [1, -1], "transition_levels": [{"charges": "+1/-1", "above_valence_band_eV": 0.41, "below_conduction_band_eV": 1.21}]}, "ground_state": {"method": "r²SCAN+rVV10", "program": "our DFT code", "energy_above_hull_meV_per_atom": 11, "magnetic_order": "none"}, "notes_on_the_results": {"notes": ["Charges from +1 to −1 were calculated, in a supercell of 60 atoms whose images lie 11.3 Å apart. There, at one mean-value k-point, away from Γ, VASP relaxed eleven defect structures with PBEsol, and then, with r²SCAN+rVV10, the best at each charge that the defect held. A relaxation stops, often at its first step in the second functional, once it is predicted to gain under 4 meV more in the first or 8 meV in the second, and that gain is counted. One that runs out of steps may have up to 50 meV left. The size correction (after Kumagai and Oba) uses a static permittivity of 20 to 107 by axis. Of three sites it is on the one that is lowest at a charge of −1, by 0.06 and 0.16 eV in PBEsol. Its other charges were started only there, and on another site its levels may differ. Of the four sites that Bi has, only three were calculated.", "VASP then ran DD-RSH-CAM on two of the defect's structures and on the perfect cell, with the atoms held. Those are the states that were stable in r²SCAN or might become so, and the hybrid hasn't tested any other charge. The valence-band top is the perfect cell's highest level, moved by r²SCAN's step from its k-point to the true top, and the gap of 1.6 eV is DD-RSH-CAM's by our DFT code. These values leave out spin–orbit coupling, which narrows the ground state's gap by 0.51 eV. DD-RSH-CAM's share of exact exchange falls from 100% at short range to 7% at long range, which is the inverse of the crystal's electronic permittivity, and is half way between at 0.4 Å.", "As the Fermi level rises through the gap, the defect's charge goes from +1 to −1. (+1/−1) lies 0.41 eV above the valence-band top and 1.21 eV below the conduction-band bottom. It takes more than one electron at once (negative U), and there the charge 0 lies 0.40 eV higher by a hydrogen-like estimate.", "Counting from the valence-band top, the study from r²SCAN+rVV10's energies, in HSE06's gap of 1.7 eV, has (+1/−1) at 0.28 eV. That puts (+1/−1) 1.40 eV below HSE06's conduction-band bottom.", "At a charge of −1, it has 3 S at 2.83 to 2.95 Å and 4 Se at 3.00 to 3.38 Å, where Bi had 3 S at 2.69 to 2.94 Å and 4 Se at 2.87 to 3.39 Å. At a charge of +1, it has 3 S at 2.81 to 2.97 Å and 4 Se at 2.87 to 3.27 Å, where Bi had 3 S at 2.69 to 2.94 Å and 4 Se at 2.87 to 3.39 Å, and lies 0.6 Å off the site, and 2 S atoms have moved 0.7 to 0.8 Å off their sites, and two S have formed a bond of 2.10 Å."]}, "run_times": {"this_property": ["Our DFT code, r²SCAN DFPT permittivity and Born charges with their ground state (20 atoms, 40 k-points, further k-points of its own for the field's response): 3.5 min on 16 vCPUs (AMD EPYC).", "Our DFT code, RPA@r²SCAN dielectric matrix at one q-point with its ground state (20 atoms, 2 k-points, 2,218 empty bands, 100 eV screening cutoff): 2.3 min on 16 vCPUs (AMD EPYC).", "Our DFT code, DD-RSH-CAM single point (20 atoms, 32 k-points): 2.3 min on 32 vCPUs (AMD EPYC).", "Our DFT code, DD-RSH-CAM's screened stand-in single point with band energies (20 atoms, 32 k-points, bands at 3 k-points): 4.4 min on 32 vCPUs (AMD EPYC).", "Our DFT code, r²SCAN single point, 2 runs (20 atoms): 25 s (20 k-points) and 49 s (84 k-points) on 4 vCPUs (AMD EPYC).", "Our DFT code, r²SCAN single point with band energies, 2 runs (20 atoms, 20 k-points): 19 s (bands at 18 k-points) and 28 s (bands at 59 k-points) on 16 vCPUs (AMD EPYC).", "Our DFT code, r²SCAN single point with band energies, 2 runs (20 atoms): 31 s (20 k-points, bands at 7 k-points) and 41 s (63 k-points, bands at 4 k-points) on 4 vCPUs (AMD EPYC).", "Our DFT code, HSE06 single point with band energies (20 atoms, 32 k-points, bands at 3 k-points): 3.5 min on 32 vCPUs (AMD EPYC).", "Our DFT code, r²SCAN DFPT Γ-point phonons, permittivity and Born charges with their ground state (20 atoms, 40 k-points, further k-points of its own for the field's response): 5.7 min on 16 vCPUs (AMD EPYC).", "pydefect, finite-size charge corrections, 12 runs: 2 to 5 s each on 4 vCPUs, summing to 38 s.", "Its runs, timed or not, include those on the perfect crystal, and the semilocal search for the defect's structures."]}}